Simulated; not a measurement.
{"formula": "C4H8CuN4O8", "space_group": "C2/c", "property": "effective masses", "method": {"name": "r²SCAN+rVV10 without spin–orbit coupling or phonons, as the bare bands' conductivity masses, averaged over each edge's carriers at 300 K", "program": "The DFT code and BoltzTraP2 26.3.1", "known_error": "We have no test on magnets or on bands as narrow as its electrons' and holes', whose masses depend strongly on the functional, and whose real carriers often hop as small polarons."}, "notes": ["A carrier's mass is the harmonic mean over directions.", "The distance to the next band is the least at one k-point, among the states within 0.1 eV of the edge.", "The moments are held in their order, which a real crystal may have lost at 300 K. Another order, even of nearly the same energy, can halve or double a heavy mass.", "Values are capped at 50 mₑ. A heavier mass is only rough, and the interpolation's noise can make it far too light.", "Coordinates of k are in the reciprocal axes of the conventional cell.", "The remaining notes are on the crystal's structure and ground state.", "Without a U, the gap in r²SCAN+rVV10 of a compound with moments on an open d shell can be several times too narrow.", "r²SCAN+rVV10 can choose the wrong magnetic order, or give one to a crystal that really has none."], "caution": "Some of these results are doubtful; see the notes after them.", "structure": {"cell": {"a": 11.714, "b": 11.385, "c": 7.411, "beta": 112.22}, "sites": [["Cu", "4c", 0.25, 0.25, 0], ["C", "4e", 0, 0.0297, 0.25], ["C", "4e", 0, 0.7945, 0.25], ["C", "8f", 0.1005, 0.0333, 0.8718], ["O", "8f", 0.1307, 0.2352, 0.5043], ["O", "8f", 0.1329, 0.4165, 0.415], ["O", "8f", 0.1394, 0.3641, 0.0621], ["O", "8f", 0.1977, 0.3734, 0.7218], ["N", "8f", 0.101, 0.1509, 0.8678], ["N", "8f", 0.1537, 0.3393, 0.5477], ["H", "4e", 0, 0.1246, 0.25], ["H", "4e", 0, 0.6998, 0.25], ["H", "8f", 0.1393, 0.4452, 0.0145], ["H", "8f", 0.1395, 0.3709, 0.1948], ["H", "8f", 0.1819, 0.0094, 0.4737]], "relaxed_in": "r²SCAN+rVV10", "starting_structure": "a measured one from the Crystallography Open Database"}, "values": {"electron_mass_mₑ": "over 50", "electron_masses_by_direction_mₑ": {"at 2° from c": 44, "at 2° from the normal to the bc plane": "over 50", "along b": "over 50"}, "electron_density_of_states_mass_mₑ": 19, "effective_density_of_conduction_states_at_300_K_per_cm3": 2.1e+21, "conduction_bottom_at": "zone-boundary point k = (0.5, 0.5, 0)", "distance_to_the_next_conduction_band_of_its_spin_eV": 1.17, "hole_mass_mₑ": 12, "hole_masses_by_direction_mₑ": {"along c": 4.0, "normal to the bc plane": "over 50", "along b": "over 50"}, "hole_density_of_states_mass_mₑ": 12, "effective_density_of_valence_states_at_300_K_per_cm3": 1e+21, "valence_top_at": "zone-boundary point k = (0, 1, 0)", "distance_to_the_next_valence_band_of_its_spin_eV": 0.25}, "ground_state": {"method": "r²SCAN+rVV10", "program": "dft", "energy_above_hull_meV_per_atom": 460, "magnetic_order": "antiferromagnetic"}, "notes_on_the_results": {"notes": ["Electrons, whose edge lies at the zone-boundary point k = (0.5, 0.5, 0): 44.1 mₑ at 2° from c, 210 at 2° from the normal to the bc plane and 520 along b, with a harmonic mean of 100. Their density-of-states mass, with all bands and valleys, is 19.3 mₑ. At the edge's own wavevector, the next band of its spin lies 1.20 eV higher. Among the states within 0.1 eV of the edge, that vertical distance falls to about 1.17 eV.", "The valence band comes within 0.02 eV of its top at the zone-boundary point k = (0.5, 0.5, 0) too.", "Holes, whose edge lies at the zone-boundary point k = (0, 1, 0): 4.04 mₑ along c, 180 normal to the bc plane and 690 along b, with a harmonic mean of 11.8. Their band comes within 0.02 eV of that edge at the zone-boundary point k = (0.5, 0.5, 0), where the gap counts as direct. Their density-of-states mass, with all bands and valleys, is 11.8 mₑ. At the edge's own wavevector, the next band of its spin lies 0.38 eV lower. Among the states within 0.1 eV of the edge, that vertical distance falls to about 0.25 eV.", "HSE06 puts a band edge in another valley, so the masses may differ from these.", "The gap of these bands, 1.50 eV, is well under HSE06's, 4.09, but HSE06 can overstate the gaps of such compounds, so either may be the nearer.", "The remaining notes are on the crystal's structure and ground state.", "Its volume ends 6% smaller than in the measured structure from which it began. The calculation leaves out thermal and zero-point expansion."]}, "run_times": {"this_property": ["r²SCAN+rVV10 single point with band energies, 4 runs (50 atoms, 96 k-points, spin-polarised): from 84 s (bands at 61 k-points) to 4.2 min (bands at 299 k-points) on 16 vCPUs, summing to 10 min.", "BoltzTraP2, band interpolation and Boltzmann transport (50 atoms, 6 bands, 324 irreducible k-points): 3 s on 4 vCPUs (Intel Xeon).", "Together these used 2.7 vCPU-hours."]}}